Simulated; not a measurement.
{"formula": "BaY2F8", "space_group": "C2/m", "property": "lattice thermal conductivity", "of": {"temperature_K": 600}, "method": {"name": "the phonons' Boltzmann equation with three-phonon, four-phonon and isotope scattering, and wave-like tunnelling between branches, on forces from r²SCAN", "program": "The DFT code, phono3py 4.13 and FourPhonon 1.3, with our own scripts for the force constants", "known_error": "In our test of r²SCAN near 300 K on 7 crystals with such strongly damped phonons, it was typically a factor of 1.4 from the measured value, and mostly too low."}, "notes": ["The crystal is taken as perfectly ordered, and any mixing of its elements on one kind of site, as in a solid solution, would usually lower the conductivity, and greatly if their masses differ widely.", "The conductivity is a mean over directions, for the perfect lattice as it is at 0 K, whether or not that survives to this temperature.", "The force constants were fitted to the forces in 128 randomly displaced supercells, with Born charges found by perturbation theory with r²SCAN.", "The strongest bonds set the cubic forces' share, which says little of a loosely held atom.", "The carriers' medians are weighted by the heat that each mode carries, and that of the free path needn't be the product of the other two. These medians follow whichever modes still carry the heat, so more scattering can raise them.", "Branches are counted from the lowest at each wavevector.", "The phonons' mesh has 770 wavevectors, and a listed mode's share of the heat is that of all its equivalent wavevectors together. The modes nearest Γ also stand for the longer waves that the mesh misses, so their shares, and those of the lowest frequencies, depend on the mesh. The four-phonon rates are sampled at random, so the lifetime and share of a mode that is scattered mostly that way can be far off.", "Tunnelling between branches is in the conductivity, and is left out of the shares of the heat and of the medians.", "An element's sites are numbered in the order in which the structure lists them.", "Wavevectors q are in the reciprocal axes of the conventional cell. After ≡ comes the shortest equivalent one.", "The remaining notes are on the crystal's structure and ground state.", "The gap of a halide in r²SCAN is typically 25 to 35% too narrow, by our tests."], "caution": "Some of these results are doubtful; see the notes after them.", "values": {"conductivity_W_per_m_K": 1.7, "conductivity_by_axis_W_per_m_K": {"a": 1.8, "b": 1.5, "c": 1.8}, "principal_conductivities_W_per_m_K": [1.5, 1.5, 2.0], "isotopically_pure_conductivity_W_per_m_K": 1.7, "conductivity_in_100_nm_grains_W_per_m_K": 1.6, "conductivity_by_axis_within_one_100_nm_grain_W_per_m_K": {"a": 1.6, "b": 1.4, "c": 1.7}, "frequency_below_which_heat_is_carried_in_100_nm_grains_cm-1": {"50%": 72, "90%": 280}, "percent_of_heat_by_the_lowest_three_branches_in_100_nm_grains": 58, "lattice_thermal_diffusivity_mm2_per_s": 0.58, "isochoric_heat_capacity_MJ_per_m3_K": 2.86, "heat_carriers": {"median_free_path_nm": 3.6, "median_speed_km_per_s": 2.5, "median_lifetime_ps": 1.5, "percent_of_heat_capacity_that_carries_half_the_heat": 1.5}, "frequency_below_which_heat_is_carried_cm-1": {"50%": 64, "90%": 267}, "percent_of_heat_by_frequency_cm-1": {"0 to 50": 38, "50 to 100": 28, "100 to 150": 12, "150 to 200": 5, "200 to 250": 6, "250 to 300": 4, "300 to 350": 3, "over 350": 5}, "percent_of_heat_by_branch": {"1": 17, "2": 26, "3": 19, "4": 3, "5": 4, "6": 3, "7 to 33": 29}, "modes_that_carry_the_most_heat": [{"branch": 3, "at": "q = (0, 1/5, 0)", "equivalent_wavevectors": 2, "frequency_cm-1": 37, "speed_km_per_s": 5.8, "lifetime_ps": 8.8, "percent_of_heat": 3.2}, {"branch": 3, "at": "q = (1/7, 0, 0)", "equivalent_wavevectors": 2, "frequency_cm-1": 41, "speed_km_per_s": 5.7, "lifetime_ps": 6.1, "percent_of_heat": 2.4}, {"branch": 2, "at": "q = (1/7, 1/5, 0)", "equivalent_wavevectors": 4, "frequency_cm-1": 34, "speed_km_per_s": 3.6, "lifetime_ps": 8.2, "percent_of_heat": 2.2}, {"branch": 3, "at": "q = (0, 0, 1/11)", "equivalent_wavevectors": 2, "frequency_cm-1": 39, "speed_km_per_s": 5.2, "lifetime_ps": 6.0, "percent_of_heat": 2.0}, {"branch": 2, "at": "q = (0, 1/5, 1/11)", "equivalent_wavevectors": 4, "frequency_cm-1": 30, "speed_km_per_s": 3.1, "lifetime_ps": 10, "percent_of_heat": 1.9}, {"branch": 3, "at": "q = (0, 1/5, 1/11)", "equivalent_wavevectors": 4, "frequency_cm-1": 50, "speed_km_per_s": 4.9, "lifetime_ps": 3.5, "percent_of_heat": 1.7}, {"branch": 2, "at": "q = (0, 1/5, 0)", "equivalent_wavevectors": 2, "frequency_cm-1": 16, "speed_km_per_s": 2.5, "lifetime_ps": 19, "percent_of_heat": 1.3}, {"branch": 2, "at": "q = (1/7, 1/5, −1/11)", "equivalent_wavevectors": 4, "frequency_cm-1": 36, "speed_km_per_s": 3.3, "lifetime_ps": 5.8, "percent_of_heat": 1.3}], "heat_capacity_weighted_anharmonic_linewidth_percent_of_frequency": 7.8, "cubic_forces_at_classical_thermal_displacements_percent_of_harmonic": 24, "four_phonon_percent_of_heat_carrying_phonons_scattering": 17, "tunnelling_percent_of_conductivity": 36}, "structure": {"cell": {"a": 6.979, "b": 10.497, "c": 4.267, "beta": 99.88}, "sites": [["Ba", "2a", 0, 0, 0], ["Y", "4h", 0, 0.3239, 0.5], ["F", "4g", 0, 0.2587, 0], ["F", "4i", 0.3913, 0, 0.2216], ["F", "8j", 0.1873, 0.1398, 0.5629]], "relaxed_in": "r²SCAN", "starting_structure": "a calculated one from the Materials Project"}, "ground_state": {"method": "r²SCAN", "program": "dft", "energy_above_hull_meV_per_atom": 0, "magnetic_order": "none"}, "notes_on_the_results": {"notes": ["The direction of the lowest principal value lies along b.", "The conductivity would be 14% higher without four-phonon scattering, and unchanged in the relaxation-time approximation.", "Our own correction for the longest sound waves, which phono3py's mesh samples poorly, gives 7% of the conductivity.", "The grains' walls are taken to scatter every phonon. The conductivity in grains includes 0.60 W/(m K) of tunnelling, which was calculated again with the walls' scattering added to the modes' widths. The values by axis within one grain include tunnelling.", "Tunnelling isn't calculated again for the mean values without four-phonon scattering and with one isotope of each element, but is held at 0.60 W/(m K).", "By the fitted force constants, the lowest optical mode at Γ is 77 cm⁻¹, moving the atoms mostly along c, with 71% of its kinetic energy on Ba, 16% on Y and 14% on F; and the lowest mode of the waves that double the cell, at q = (1, 0, 1/2) ≡ (0, 1, 1/2), is 55 cm⁻¹, with 92% of its kinetic energy on F (40% on F1 and 40% on F3). A mode can be low because its atoms are heavy, so these shares needn't show which atom is held most loosely.", "At 600 K its phonons are strongly damped. Heat then also shifts their frequencies, which is left out, and can change the value by a third or more.", "A separate calculation of its harmonic spectrum, by frozen waves, found no imaginary mode at its own wavevectors."]}, "run_times": {"this_property": ["Drawing of randomly displaced supercells: 1 s on 4 vCPUs (AMD EPYC).", "r²SCAN single point, 118 runs: from 8 s (33 atoms, 4 k-points) to 31 s (44 atoms, 2×2×2 k-mesh) on 4 vCPUs (AMD EPYC), summing to 29 min.", "r²SCAN single point, 14 runs (55 atoms): from 7 s to 13 s (both of those: 2×2×2 k-mesh) on 16 vCPUs (AMD EPYC), summing to 2.1 min.", "r²SCAN DFPT permittivity and Born charges with their ground state (11 atoms, 72 k-points, further k-points of its own for the field's response): 8 s on 16 vCPUs (AMD EPYC).", "phono3py and FourPhonon, phonon Boltzmann transport with three-phonon scattering and randomly sampled four-phonon processes, after a fit of force constants to given forces (11 atoms, 770 three-phonon q-points): 6.3 min on 16 vCPUs (AMD EPYC).", "Together these used 4.2 vCPU-hours."]}}